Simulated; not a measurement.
{"material": "amorphous As₂₉Se₅₃Te₁₈", "family": "selector and phase-change alloys", "design": {"base": "Se", "second": "As", "second_percent": 29, "third": "Te", "third_percent": 18, "fourth": null, "fourth_percent": 0}, "nominal_atomic_percent": {"As": 29.0, "Se": 53.0, "Te": 18.0}, "method": "One cell of this glass, which learned potentials quenched from the melt and DFT then relaxed. One cell's values scatter about the glass's. The melts were cooled under a load, which was chosen to bring six trial glasses near their measured densities. So fast a quench leaves more disorder than a real glass has, and the composition may really crystallise or unmix. VASP then calculated the cells in r²SCAN+rVV10 at one k-point, without spin. A cell counts as relaxed if no force is over 0.15 eV/Å. A learned potential proposes how the ions follow a strain or a field, and directions in which it slides are pinned. That can leave one cell's modulus a fifth too high. The moduli are Voigt's averages, an upper bound. Neighbours are counted within 0.4 Å of the sum of their covalent radii but not across four-membered rings, and their means are over the atoms. The mean bond length averages each kind of bond's median. The formation energy is from the elements' crystals and molecules, whose runs had their own cutoff and k-meshes, with no correction. The electrons' responses are plain r²SCAN's. The spectrum is of independent electrons on a finer mesh, with the empty bands raised by HSE06's shift. Tauc's line is fitted where α is 100,000 to 400,000 per cm. The index is at 1550 nm, from that spectrum alone. The index leaves out the defects' absorption, below the Tauc gap or under 0.25 eV in r²SCAN. A nearly gapless cell's index can be a fifth from the others'.", "check_against_measurements": {"summary": "Against measurements on chalcogenide films and glasses, this method's mean error, and its root-mean-square error in a change, were: density 3% low and 4% (32 cases, and 1 with no value); Young's modulus 14% low and 20% (32 cases); index 7% high and 11% (18 cases); dielectric constant κ 4% high and 24% (8 cases, and 2 with no value); Tauc gap 22% low and 29% (27 cases). Over amorphous materials of all sorts, they were 1% high and 2% for 50 bond lengths, and 1% high and 13% for 53 coordination numbers. Between like materials the Tauc gap did no better than predicting no change. There were too few cases to judge dielectric constant κ. No formation energy or thermal conductivity was compared.", "properties": {"density": {"bar": "met", "least_change_taken_as_resolved": "10%"}, "Young's modulus": {"bar": "missed, with an error in a change of 20%, against a bar of 13% and 44% for predicting no change", "least_change_taken_as_resolved": "22%"}, "refractive index": {"bar": "missed, with an error in a change of 11%, against a bar of 3.5% and 22% for predicting no change", "least_change_taken_as_resolved": "13%"}, "mean bond length": {"bar": "missed, with an error in a change of 2.7% among films, against a bar of 2% and 22% for predicting no change", "least_change_taken_as_resolved": "4%"}, "mean coordination number": {"bar": "missed, with an error in a change of 13% (15% among films), against a bar of 10% and 69% for predicting no change", "least_change_taken_as_resolved": "17%"}}, "failed": {"Tauc gap, between like materials": "an error in a change of 29%, against a bar of 9% and 24% for predicting no change"}}, "atoms_in_the_cell": {"As": 28, "Se": 52, "Te": 18}, "density_g_per_cm3": 4.626, "mean_coordination": 2.367, "mean_bond_length_angstrom": 2.501, "formation_energy_ev_per_atom": 0.012, "static_dielectric_constant": 15.293, "refractive_index": 3.207, "tauc_gap_ev": 1.001, "electronic_dielectric_constant": 9.83, "hse06_gap_between_levels_at_gamma_ev": 1.2, "failures": ["It gave no elastic constants. They came out unstable, which this method's noise can cause."], "structure_from_the_learned_potential": {"cubic_cell_side_angstrom": 14.439, "positions_angstrom": {"As": [[6.582, 12.324, 5.163], [12.402, 3.418, 1.607], [4.029, 8.917, 1.696], [5.046, 4.792, 11.128], [3.599, 2.463, 9.172], [12.631, 11.732, 8.276], [1.144, 10.046, 12.916], [1.668, 4.372, 12.465], [10.575, 8.768, 9.786], [6.35, 1.305, 6.829], [2.082, 0.523, 3.481], [2.982, 5.549, 7.489], [6.729, 7.334, 3.018], [4.311, 10.075, 11.388], [0.044, 12.448, 3.555], [7.251, 10.405, 8.35], [12.486, 8.541, 6.339], [13.203, 6.348, 3.683], [13.847, 4.166, 10.163], [9.518, 4.989, 14.22], [8.657, 6.145, 7.758], [10.744, 0.309, 9.743], [8.561, 13.979, 3.027], [11.06, 3.603, 8.25], [6.541, 9.834, 14.024], [1.328, 4.625, 1.775], [0.376, 8.544, 1.426], [6.873, 2.622, 3.384]], "Se": [[14.378, 0.144, 2.372], [13.269, 13.227, 10.452], [7.479, 1.093, 1.569], [10.873, 14.352, 2.497], [14.102, 5.711, 11.999], [8.03, 4.794, 1.624], [8.059, 10.725, 12.34], [0.162, 10.821, 0.707], [4.477, 0.46, 8.2], [4.957, 6.669, 1.54], [12.398, 5.833, 1.456], [4.485, 11.893, 6.268], [10.917, 6.83, 8.353], [4.546, 2.722, 12.247], [11.583, 3.434, 10.598], [0.99, 12.865, 11.273], [1.693, 7.872, 13.98], [8.772, 2.452, 4.903], [0.714, 2.478, 11.287], [11.099, 1.266, 7.576], [5.257, 8.231, 12.696], [2.826, 5.666, 10.783], [2.121, 8.648, 3.104], [5.451, 9.327, 3.616], [2.389, 9.133, 10.441], [3.205, 11.277, 13.235], [7.719, 13.755, 6.735], [7.694, 10.362, 5.976], [5.455, 3.945, 8.859], [13.731, 13.559, 5.681], [11.809, 8.907, 13.634], [8.182, 8.468, 0.587], [5.333, 11.841, 8.466], [8.162, 3.969, 12.495], [2.057, 3.336, 7.475], [8.711, 3.891, 8.638], [11.356, 7.796, 4.276], [2.497, 12.58, 3.519], [5.857, 8.45, 8.634], [0.147, 2.966, 0.536], [12.713, 0.089, 13.506], [3.364, 1.026, 1.486], [8.4, 0.933, 9.84], [14.437, 9.621, 5.263], [6.208, 5.799, 5.03], [10.378, 12.48, 8.893], [8.079, 12.235, 1.434], [0.789, 6.464, 7.15], [10.946, 2.975, 14.203], [11.055, 10.39, 6.57], [5.352, 1.098, 4.65], [11.304, 12.754, 14.063]], "Te": [[6.129, 3.772, 14.173], [1.034, 3.811, 4.269], [9.699, 4.859, 4.834], [13.153, 9.424, 9.581], [7.48, 7.083, 9.996], [8.035, 0.47, 12.31], [9.621, 10.371, 2.294], [1.703, 11.761, 8.444], [10.998, 7.229, 11.888], [3.653, 5.898, 4.921], [6.531, 12.667, 11.771], [12.104, 11.084, 12.133], [12.606, 4.133, 4.966], [11.149, 12.291, 4.044], [1.65, 9.005, 7.097], [3.796, 3.494, 1.917], [1.381, 14.114, 7.008], [0.689, 13.813, 13.775]]}}, "structure_relaxed_by_dft": {"cubic_cell_side_angstrom": 14.505, "positions_angstrom": {"As": [[6.488, 12.267, 5.308], [12.499, 3.729, 1.6], [3.903, 9.038, 1.526], [4.895, 4.599, 11.041], [3.362, 2.198, 8.873], [12.284, 11.561, 8.146], [1.055, 9.858, 13.11], [1.408, 4.313, 12.641], [10.353, 8.644, 9.448], [6.25, 1.372, 6.354], [3.3, 0.79, 3.891], [2.982, 5.667, 7.87], [6.822, 7.732, 2.7], [4.278, 9.909, 11.484], [0.533, 12.874, 3.667], [7.107, 10.328, 8.608], [12.728, 8.528, 6.295], [13.457, 6.534, 3.406], [13.692, 4.037, 10.281], [9.7, 4.954, 13.961], [8.609, 5.965, 7.59], [10.496, 0.053, 9.629], [8.883, 14.221, 2.909], [11.039, 3.335, 8.2], [6.51, 9.685, 14.048], [1.701, 4.946, 1.953], [0.36, 8.696, 1.707], [7.447, 2.941, 2.598]], "Se": [[0.234, 0.469, 2.538], [13.027, 12.882, 10.89], [8.163, 1.151, 1.124], [11.312, 14.41, 2.664], [13.899, 5.584, 12.144], [8.279, 4.948, 1.502], [7.896, 10.577, 12.266], [0.008, 10.821, 0.63], [4.049, 0.619, 7.202], [4.867, 6.782, 1.643], [12.319, 6.098, 1.303], [4.436, 11.911, 6.564], [10.881, 6.659, 8.21], [4.584, 2.579, 12.303], [11.47, 3.158, 10.578], [0.656, 12.384, 11.766], [1.659, 7.735, 14.422], [9.008, 2.623, 4.508], [0.491, 2.386, 11.484], [11.02, 1.023, 7.492], [5.217, 8.06, 12.766], [2.663, 5.525, 10.872], [2.226, 9.124, 3.216], [5.591, 9.725, 3.208], [2.361, 8.778, 10.638], [3.111, 11.147, 13.288], [7.622, 13.904, 6.672], [7.649, 10.383, 6.25], [5.234, 3.673, 8.784], [14.192, 14.125, 5.615], [11.921, 9.462, 13.166], [8.113, 8.278, 0.628], [5.392, 11.995, 8.708], [8.348, 3.87, 12.321], [1.724, 3.656, 7.681], [8.671, 3.703, 8.462], [11.712, 8.034, 4.092], [2.977, 12.899, 3.68], [5.714, 8.339, 8.63], [0.345, 3.301, 0.862], [12.894, 0.366, 13.838], [3.615, 1.209, 1.498], [8.184, 0.663, 9.792], [0.023, 10.025, 5.5], [5.902, 4.877, 5.11], [10.074, 12.287, 8.822], [8.381, 12.309, 1.544], [0.919, 6.971, 7.637], [11.219, 3.101, 14.14], [11.022, 10.22, 6.468], [5.711, 0.699, 4.095], [11.475, 13.267, 0.245]], "Te": [[6.173, 3.797, 13.983], [1.602, 4.096, 4.464], [10.047, 4.926, 4.777], [12.907, 9.36, 9.496], [7.336, 6.763, 9.803], [8.105, 0.377, 12.332], [10.007, 10.587, 2.601], [1.402, 11.058, 9.357], [10.188, 7.924, 12.004], [3.731, 5.993, 5.162], [6.433, 12.722, 12.285], [11.159, 11.772, 12.368], [12.879, 4.44, 4.942], [11.395, 12.326, 4.31], [1.991, 9.228, 6.957], [4.136, 3.664, 1.785], [1.159, 13.528, 7.598], [0.731, 14.276, 0.083]]}}, "run_times": ["melt and quench on a learned NEP in LAMMPS, and an anneal on PET-MAD-S 1.6, 6 runs (98 to 102 atoms): 1,160 to 1,235 s each on 4 vCPUs (AMD EPYC).", "r²SCAN+rVV10 relaxation in VASP, 6 runs (98 to 102 atoms): 1,445 to 2,760 s each on 16 vCPUs (AMD EPYC, Intel Xeon).", "r²SCAN response to a field in VASP, 3 runs (98 to 102 atoms): 1,243 to 1,997 s each on 16 vCPUs (Intel Xeon).", "r²SCAN+rVV10 force constants in VASP, 3 runs (98 to 102 atoms): 522 to 810 s each on 16 vCPUs (AMD EPYC, Intel Xeon).", "r²SCAN+rVV10 elastic constants in VASP, with no result: 854 s on 16 vCPUs (Intel Xeon).", "HSE06 levels in VASP, 4 runs (98 to 102 atoms): 160 to 257 s each on 16 vCPUs (AMD EPYC, Intel Xeon).", "r²SCAN optical spectrum in VASP, 4 runs (98 to 102 atoms): 516 to 739 s each on 16 vCPUs (AMD EPYC, Intel Xeon).", "r²SCAN+rVV10 elastic constants in VASP, 5 runs (98 to 102 atoms): 639 to 1,255 s each on 16 vCPUs (AMD EPYC, Intel Xeon).", "r²SCAN response to a field in VASP, with no result: 102 s on 16 vCPUs (Intel Xeon)."]}